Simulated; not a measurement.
{"formula": "SnGeO4", "space_group": "I4_1md", "property": "spontaneous polarisation and its reversal", "method": {"name": "r²SCAN, by the Berry phase along a path from a relaxed non-polar structure, at 0 K", "program": "The DFT code, with our own scripts for that structure, the path, the branch and the barrier", "known_error": "In our tests on 22 ferroelectric phases, the polarisation at 0 K was typically 28% from the one measured at finite temperature and usually too high, by half or more in all five with barriers under 5 meV per atom. At worst it was 6.6 times the measured one in SrBi₂Ta₂O₉ and 3.5 times in Sn₂P₂S₆, or 1.9 and 2.3 times other published values, which we took up only after seeing those misses. No measurement tests the barrier or the field."}, "notes": ["The polarisation by this route is the change from the reference, a non-polar structure halfway to the reversed crystal, on the one branch that the Berry phase follows over 7 points of a path from there to the crystal, which are interpolated and not relaxed. It is the charge that this route carries, and one that moves other atoms, or turns whole molecules, can give another size or the opposite sign.", "The reference was relaxed with its symmetry held, and is given with its own axes, origin and order of sites.", "The ideal field comes from the path's steepest slope of the energy against the polarisation, with the whole crystal turning over at once. Real crystals switch at far lower fields, by moving the walls between domains, if they don't break down first.", "Where a cation has a lone pair, as Pb, Bi and Sn can, r²SCAN can greatly overstate the polar distortion, as it did in PbTiO₃ and Sn₂P₂S₆.", "The values leave out spin–orbit coupling.", "The remaining notes are on the crystal's structure and ground state.", "The gap of an oxide of Zn, Cd, In or tetravalent Sn in r²SCAN is often half the real one."], "caution": "Some of these results are doubtful; see the notes after them.", "structure": {"cell": {"a": 6.506, "c": 6.074}, "sites": [["Sn", "4a", 0, 0, 0], ["Ge", "4a", 0, 0, 0.497], ["O", "8b", 0, 0.1902, 0.2671], ["O", "8b", 0, 0.1944, 0.7327]], "relaxed_in": "r²SCAN", "starting_structure": "a calculated one from the Alexandria database"}, "values": {"spontaneous_polarisation_μC_per_cm2": null, "switching_barrier_upper_bound_meV_per_atom": 288, "polar_well_depth_upper_bound_meV_per_atom": 103, "ideal_switching_field_upper_bound_MV_per_cm": 109, "polarisation_by_this_route_μC_per_cm2": 149, "its_components_along_the_axes_μC_per_cm2": {"c": 149}, "quanta_between_branches_μC_per_cm2": {"c": 75.7}, "shifts_along_the_polarisation_Å": {"Sn": 0.76, "Ge": 0.74, "O1": 0.52, "O2": -0.52}, "reference_band_gap_eV": 2.12, "reference_energy_above_the_crystal_meV_per_atom": 103, "reference_structure": {"space_group": "I4_1/amd", "origin_choice": 2, "cell": {"a": 6.554, "c": 6.367}, "sites": [["Sn", "4a", 0, 0.75, 0.125], ["Ge", "4b", 0, 0.25, 0.375], ["O", "16h", 0, 0.0607, 0.1819]]}}, "ground_state": {"method": "r²SCAN", "program": "dft", "energy_above_hull_meV_per_atom": 50, "magnetic_order": "none"}, "notes_on_the_results": {"notes": ["The polarisation is given as this route's and not as the crystal's, since the crystal nearly has a centre of symmetry but for the order of its elements. The route takes ions to other sites, and the crystal's own distortion may give far less.", "The shifts of the crystal's sites run from the reference to the crystal, and are measured from the mean of the O atoms. The largest shift in any direction is 0.92 Å, of O.", "The path has a hump, 43% of the way from the crystal to the reference. It may be far smaller or absent on a better path, and another route could be easier. Without the hump, the barrier would be the reference's own height.", "The path has a gap at every point that was calculated."]}, "run_times": {"this_property": ["r²SCAN relaxation, 2 runs (12 atoms, 4×4×4 k-mesh): 13 s (9 steps) and 15 s (12 steps) on 4 vCPUs (AMD EPYC).", "r²SCAN relaxation, 2 runs (12 atoms): 5 s (6×6×6 k-mesh, 5 steps) and 7 s (8×8×8 k-mesh, 2 steps) on 16 vCPUs (AMD EPYC).", "r²SCAN single point (12 atoms, 256 k-points): 9 s on 4 vCPUs (AMD EPYC).", "r²SCAN single point with band energies, 3 runs (12 atoms, 4×4×4 k-mesh): from 6 s (bands at 5 k-points) to 10 s (bands at 59 k-points) on 4 vCPUs (AMD EPYC), summing to 23 s.", "r²SCAN single point with Berry-phase polarisation, 7 runs (12 atoms, 6×6×6 k-mesh): 24 to 30 s each on 4 vCPUs (AMD EPYC), summing to 3.3 min.", "Together these used 20 vCPU-minutes."]}}